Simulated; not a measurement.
{"what": "The passage of one Re atom through monolayer 1H-MoS₂ with two neighbouring S vacancies in the upper face.", "series": ["Metals through monolayer 1H-MoS₂ with two neighbouring S vacancies in the upper face (the metal changes)", "Re through openings in monolayer 1H-MoS₂ (the opening changes)"], "method": "Plane-wave PAW DFT in our DFT code, with a smooth cutoff about 450 eV, Gaussian smearing of 0.01 eV, a dipole correction and a search for lower electronic states at each minimum and top. Structures, and every value that names no other method, are from r²SCAN+rVV10 on Γ alone, at its own lattice constant. The values of HSE06+rVV10, rev-vdW-DF2, RPBE are single points at those structures, and not their own minima or saddles. HSE06's rVV10 has our DFT code's own fitted damping. RPBE has no dispersion. Each value under energies includes the change that r²SCAN+rVV10 gave on a Γ-centred 3×3 k-mesh. The periodic cell is neutral, with one guest, and the sheet free-standing, with no substrate, metal film or field. Energies are static, with no zero-point or thermal terms, and with collinear spin and no spin–orbit coupling.", "search": "The learned potential PET-MAD-S 1.6 proposed the structures: it dropped the atom on up to ten spots of each face (or of one, where they're alike) and put it at 16 random places in the sheet, all within 2.3 Å of the defect's middle, and relaxed 14 ways through, of which 2 had their minima relaxed in DFT. The minima and tops given here were then relaxed in r²SCAN+rVV10, with every atom free and the cell fixed, the tops by a climbing elastic band. The atom was also dropped into the widest channel, and straight over the potential's best landing, in r²SCAN+rVV10 itself. The path is the lowest over all those hops, which may be joined through copies by symmetry. Hops that looked far lower than the highest weren't climbed. No path was tried on which the atom stays behind in place of one of the sheet's, so a lower route may exist.", "lab_check": "The barriers are unchecked, as we found no measured one for a metal's passage through a known opening. Against related measurements, mostly on supported sheets or bulk crystals, r²SCAN+rVV10 missed two of our marks. Taking a top under the free atom's energy plus 0.3 eV as passable, it gave 4 of 5 reported outcomes (3 of them inferred with DFT's help), but not the only one that was blocked, Au at bilayer silica. For K on graphene it gave a binding 46% (0.46 eV) stronger, and a height just over 7% lower, than those on graphite, against marks of 25% and 7%. It met our marks on 6 bond lengths in graphene's holes (1.2% off on average; 4 are EXAFS fits of N-doped carbon powders) and on adatoms' sites and magnetism (5 of 6 right, but not Co's site).", "known_errors": "The search can miss a lower path or minimum. A second one, with other random starts and twice the effort, moved 5 of 58 random cases' barriers by over 0.1 eV: one down by 0.4 eV (53%), and four up by 8 to 14%. Another learned potential led DFT to a barrier over 0.1 eV lower in 2 of 27 (by 4 to 5%), and to such a deeper minimum in 1 of 28 (by 7% of its binding). Cells about twice as large moved 10 barriers by 0.05 eV on average (1.5% of their mean, but 45% of the smallest), and their binding energies by up to 7%, though the cases that depend most on the k-mesh weren't among them. In 4 cases VASP, on the same structures, differed by up to 0.02 eV in the barrier (at most 8%) and up to 0.13 eV in the binding energy (29% of that one).", "definitions": "A minimum counts if the guest has pulled none of the sheet's atoms from its place and lies within 3.1 Å of the defect's axis, or else only where no other was found. A landing is the lowest such one that an atom dropped from that side relaxed into, which can lie within the sheet, or at which the proposed paths stopped at over 2.1 Å from the middle on that side, if the way from there has the same top. A barrier is the path's top over that landing, so it leaves out the energy to get away again afterwards. The binding energy is the free atom's and the empty sheet's, less that of the deepest minimum that counts, which needn't lie on the path. A height is over the sheet's middle plane, as that lies about the atom. The solid metal is hcp Re.", "empty_sheet": {"cell": "Mo27S52", "unstrained_lattice_constant_A": 3.172, "faces_are_alike": false, "widest_straight_channel_radius_to_the_nuclei_A": 1.65, "cell_moment_muB": {"r²SCAN+rVV10": 0.0, "HSE06+rVV10": 0.0, "rev-vdW-DF2": 0.0, "RPBE": 0.0}, "highest_filled_and_lowest_empty_level_from_the_upper_vacuum_eV": {"r²SCAN+rVV10": [-6.02, -4.98], "HSE06+rVV10": [-6.29, -4.82]}, "about": "This is the lowest form that was found from starts near the plain cut. One whose atoms have hopped to other sites could be lower.", "largest_move_as_the_opening_relaxed_A": 0.29}, "free_atom_moment_muB": {"r²SCAN+rVV10": 5.0, "HSE06+rVV10": 5.0, "rev-vdW-DF2": 5.0, "RPBE": 5.0}, "outcome": "A trap lies on the path, out of which the atom has to climb about 3.5 eV in r²SCAN+rVV10, more than the barrier from above. On the way from below the atom meets a trap, out of which it has to climb about 2.8 eV in r²SCAN+rVV10, more than the barrier from that side.", "energies": {"barrier_from_above_eV": {"r²SCAN+rVV10": 3.27, "HSE06+rVV10": 3.31, "rev-vdW-DF2": 3.28, "RPBE": 3.13}, "barrier_from_below_eV": {"r²SCAN+rVV10": 0.04, "HSE06+rVV10": 0.07, "rev-vdW-DF2": 0.01, "RPBE": 0.02}, "binding_energy_eV": {"r²SCAN+rVV10": 5.03, "HSE06+rVV10": 4.79, "rev-vdW-DF2": 5.21, "RPBE": 4.15}, "top_over_the_free_atom_eV": {"r²SCAN+rVV10": -1.76, "HSE06+rVV10": -1.48, "rev-vdW-DF2": -1.94, "RPBE": -1.02}, "deepest_minimum_over_the_solid_metal_eV": {"r²SCAN+rVV10": 2.93}, "top_over_the_solid_metal_eV": {"r²SCAN+rVV10": 6.2}, "deepest_minimum_over_an_adatom_on_the_perfect_sheet_eV": {"r²SCAN+rVV10": -3.34, "HSE06+rVV10": -3.47, "rev-vdW-DF2": -3.35, "RPBE": -3.17}, "top_over_an_adatom_on_the_perfect_sheet_eV": {"r²SCAN+rVV10": -0.07, "HSE06+rVV10": -0.15, "rev-vdW-DF2": -0.07, "RPBE": -0.04}}, "agreement": {"barrier_from_above": "The 4 functionals span 0.18 eV (6% of r²SCAN+rVV10's value), and agree on the sign.", "binding_energy": "The 4 functionals span 1.06 eV (21% of r²SCAN+rVV10's value), and agree on the sign.", "top_over_the_free_atom": "The 4 functionals span 0.92 eV (52% of r²SCAN+rVV10's value), and agree on the sign."}, "landing_from_above": {"height_A": 1.75, "nearest_neighbours_A": {"Mo": [2.34, 2.56, 2.91], "S": [2.4, 2.55]}, "guest_hirshfeld_moment_muB": 0.91, "guest_bader_charge_e": 0.19, "largest_move_of_a_sheet_atom_A": 0.29, "cell_moment_muB": {"r²SCAN+rVV10": 1.0, "HSE06+rVV10": 1.0, "rev-vdW-DF2": 1.0, "RPBE": 1.0}, "highest_filled_and_lowest_empty_level_from_the_upper_vacuum_eV": {"r²SCAN+rVV10": [-5.4, -4.82], "HSE06+rVV10": [-5.69, -4.58]}}, "landing_from_below": {"height_A": -2.92, "nearest_neighbours_A": {"S": [2.21, 2.23, 2.23], "Mo": [2.97]}, "guest_hirshfeld_moment_muB": 1.0, "guest_bader_charge_e": 0.71, "largest_move_of_a_sheet_atom_A": 0.2, "cell_moment_muB": {"r²SCAN+rVV10": 1.0, "HSE06+rVV10": 1.0, "rev-vdW-DF2": 1.0, "RPBE": 1.0}, "highest_filled_and_lowest_empty_level_from_the_upper_vacuum_eV": {"r²SCAN+rVV10": [-5.48, -5.11], "HSE06+rVV10": [-5.76, -4.91]}}, "top_of_the_path": {"height_A": -2.84, "nearest_neighbours_A": {"S": [2.19, 2.22, 2.23], "Mo": [2.91]}, "guest_hirshfeld_moment_muB": 0.73, "guest_bader_charge_e": 0.71, "largest_move_of_a_sheet_atom_A": 0.22, "cell_moment_muB": {"r²SCAN+rVV10": 1.0, "HSE06+rVV10": 1.0, "rev-vdW-DF2": 1.0, "RPBE": 1.0}, "highest_filled_and_lowest_empty_level_from_the_upper_vacuum_eV": {"r²SCAN+rVV10": [-5.5, -5.16], "HSE06+rVV10": [-5.79, -4.97]}, "energy_of_bending_the_sheet_alone_eV": 0.83}, "lower_minimum_with_an_atom_of_the_sheet_out_of_its_place": {"under_the_deepest_that_counts_eV": 0.3, "height_A": -0.22, "from_the_axis_A": 0.82, "nearest_neighbours_A": {"S": [2.32, 2.34, 2.38, 2.39], "Mo": [2.43, 3.0, 3.0, 3.09, 3.17, 3.2, 3.23]}, "sheet_bonds_opened": ["Mo–S from 2.35 to 3.56 Å", "Mo–S from 2.35 to 4.36 Å", "Mo–S from 2.37 to 4.53 Å"], "sheet_bonds_made": ["Mo–S from 3.68 to 2.48 Å"]}, "path": {"about": "From above to below, in r²SCAN+rVV10, without the finer mesh. Energies count from the landing from above, and the images' include the smearing's entropy.", "steps": [{"minimum_eV": 0.0, "height_A": 1.75, "nearest_neighbours_A": {"Mo": [2.34, 2.56, 2.91], "S": [2.4, 2.55]}}, {"hop": "climbed", "top_eV": 2.46, "images_height_A": [1.75, 1.83, 1.4, 0.95, 0.54, 0.14, -0.15, -0.43, -0.22], "images_eV": [0.0, 0.21, 0.63, 1.88, 2.46, 1.69, 1.38, 0.59, -0.3], "images_cell_moment_muB": [1.0, 3.0, 1.0, 1.0, 1.0, 1.0, 1.0, 1.0, 1.0]}, {"minimum_eV": -0.3, "height_A": -0.22, "nearest_neighbours_A": {"S": [2.32, 2.34, 2.38, 2.39], "Mo": [2.43, 3.0, 3.0, 3.09, 3.17, 3.2, 3.23]}}, {"hop": "not climbed, as it looked far lower than the highest"}, {"minimum_eV": 0.29, "height_A": -0.28, "nearest_neighbours_A": {"S": [2.32, 2.32, 2.37, 2.38], "Mo": [2.32, 3.12, 3.12, 3.15, 3.15, 3.17, 3.17]}}, {"hop": "climbed", "top_eV": 3.24, "images_height_A": [-0.28, -1.26, -1.62, -2.11, -2.84, -2.92], "images_eV": [0.29, 0.71, 1.05, 2.8, 3.24, 3.2], "images_cell_moment_muB": [1.0, 1.0, 1.0, 1.0, 1.0, 1.0]}, {"minimum_eV": 3.2, "height_A": -2.92, "nearest_neighbours_A": {"S": [2.21, 2.23, 2.23], "Mo": [2.97]}}], "crosses_this_far_from_the_axis_A": 1.7}, "structures": {"about": "Cartesian positions in Å, from r²SCAN+rVV10, of the guest and of 24 of the sheet's atoms about its way.", "cell": [[14.276, 8.242, 0.0], [-14.276, 8.242, 0.0], [0.0, 0.0, 17.0]], "empty": ["Mo 2.29 -0.49 -0.14", "S 3.82 -1.36 1.50", "S 3.97 -1.36 -1.61", "S -3.85 1.38 1.53", "S -3.96 1.39 -1.58", "Mo -0.72 -0.41 -0.17", "S 0.77 -1.40 -1.71", "Mo -2.32 2.27 -0.09", "S -0.82 1.36 -1.71", "S -2.33 4.05 1.52", "Mo 0.72 2.22 -0.14", "S 2.13 1.23 1.49", "S 2.38 1.37 -1.64", "S 0.73 3.99 1.50", "S 0.81 4.11 -1.61", "Mo -2.32 -3.16 -0.01", "S -0.73 -4.03 1.53", "S -0.78 -4.13 -1.58", "Mo 0.80 -3.15 -0.09", "S 2.34 -4.04 1.52", "S 2.36 -4.14 -1.60", "Mo -3.89 -0.43 -0.01", "S -2.17 -1.25 1.49", "S -2.34 -1.35 -1.62"], "landing_from_above": ["Re 0.46 -0.70 1.53", "Mo 2.33 -0.48 -0.20", "S 3.85 -1.37 1.47", "S 4.03 -1.42 -1.63", "S -3.79 1.39 1.49", "S -3.99 1.38 -1.61", "Mo -0.75 -0.42 -0.45", "S 0.86 -1.43 -1.84", "Mo -2.32 2.32 -0.17", "S -0.81 1.49 -1.83", "S -2.32 4.05 1.49", "Mo 0.65 2.30 -0.13", "S 1.95 1.17 1.57", "S 2.36 1.43 -1.61", "S 0.69 4.03 1.52", "S 0.82 4.15 -1.60", "Mo -2.33 -3.20 -0.04", "S -0.74 -4.04 1.53", "S -0.78 -4.14 -1.58", "Mo 0.78 -3.12 -0.07", "S 2.33 -4.02 1.54", "S 2.39 -4.14 -1.55", "Mo -3.88 -0.43 -0.04", "S -2.03 -1.28 1.43", "S -2.49 -1.44 -1.74"], "landing_from_below": ["Re -0.84 -0.49 -2.95", "Mo 2.33 -0.37 -0.16", "S 3.83 -1.33 1.48", "S 3.98 -1.34 -1.61", "S -3.88 1.38 1.55", "S -4.01 1.38 -1.60", "Mo -0.77 -0.39 0.02", "S 0.73 -1.33 -1.60", "Mo -2.38 2.21 -0.11", "S -0.78 1.34 -1.68", "S -2.33 4.00 1.49", "Mo 0.85 2.18 -0.17", "S 2.23 1.29 1.52", "S 2.46 1.42 -1.70", "S 0.76 3.97 1.47", "S 0.83 4.12 -1.61", "Mo -2.33 -3.19 0.00", "S -0.75 -4.05 1.56", "S -0.80 -4.15 -1.58", "Mo 0.74 -3.16 -0.09", "S 2.32 -4.02 1.51", "S 2.35 -4.13 -1.59", "Mo -3.94 -0.42 -0.01", "S -2.25 -1.29 1.56", "S -2.37 -1.36 -1.60"], "top_of_the_path": ["Re -0.85 -0.51 -2.91", "Mo 2.34 -0.42 -0.13", "S 3.85 -1.35 1.51", "S 3.99 -1.35 -1.60", "S -3.88 1.37 1.53", "S -4.02 1.38 -1.62", "Mo -0.70 -0.33 -0.01", "S 0.75 -1.34 -1.62", "Mo -2.40 2.22 -0.12", "S -0.80 1.34 -1.67", "S -2.34 4.01 1.49", "Mo 0.83 2.17 -0.14", "S 2.23 1.27 1.52", "S 2.45 1.39 -1.66", "S 0.75 3.97 1.48", "S 0.83 4.11 -1.60", "Mo -2.32 -3.18 -0.03", "S -0.75 -4.04 1.54", "S -0.79 -4.14 -1.59", "Mo 0.76 -3.17 -0.09", "S 2.32 -4.03 1.52", "S 2.36 -4.14 -1.59", "Mo -3.93 -0.42 -0.04", "S -2.22 -1.26 1.49", "S -2.49 -1.42 -1.77"]}, "run_times": ["relaxation with r²SCAN+rVV10 in our DFT code (3 atoms): 6 s on 8 vCPUs (AMD EPYC).", "starting structures, relaxed by the learned potential PET-MAD-S 1.6 (79 atoms): 52 s on 4 vCPUs (AMD EPYC).", "r²SCAN+rVV10 relaxations in our DFT code, with searches for lower electronic states, 27 runs (79 to 80 atoms): 93 to 3,547 s each on 16 vCPUs (AMD EPYC, Intel Xeon).", "a search for resting places and paths, by the learned potential PET-MAD-S 1.6 (80 atoms): 2,165 s on 8 vCPUs (AMD EPYC).", "r²SCAN+rVV10 climbing elastic band in our DFT code, with a search for lower electronic states at its top, 3 runs (80 atoms): 2,596 to 5,731 s each on 16 vCPUs (AMD EPYC, Intel Xeon).", "single points in our DFT code, with searches for lower electronic states, by r²SCAN+rVV10, rev-vdW-DF2, RPBE, 5 runs (1 to 80 atoms): 41 to 2,887 s each on 16 vCPUs (AMD EPYC, Intel Xeon).", "HSE06+rVV10 single point in our DFT code, started from r²SCAN+rVV10's, with searches for lower electronic states, 3 runs (80 atoms): 32 to 98 s each on one H100.", "single points in our DFT code, with searches for lower electronic states, by r²SCAN+rVV10 (79 atoms): 166 s on 16 vCPUs (AMD EPYC).", "HSE06+rVV10 single point in our DFT code, started from r²SCAN+rVV10's, with searches for lower electronic states, 2 runs (1 to 79 atoms): 19 to 31 s each on one H200.", "r²SCAN+rVV10 relaxation of the solid metal in our DFT code (2 atoms): 11 s on 8 vCPUs (AMD EPYC)."]}